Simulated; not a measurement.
{"material": "amorphous SiO₂/largely crystalline HfO₂ with an oxide layer of 75% Lu and 25% Nb", "family": "dipole layers between amorphous silica and largely crystalline hafnia", "design": {"dopant": "Lu", "codopant": "Nb", "share": 25}, "added_cations_1e14_per_cm2": {"Lu": 5.44, "Nb": 1.81}, "method": "Learned potentials made this structure. NEP89 quenched the two films, and PET-MAD relaxed them, and then, with every mass set to 25 u, melted the middle of the stack at 5000 K, held it at 3200 K for 4.5 ps, cooled it to 1400 K in 9 ps and then to 100 K, and relaxed it. r²SCAN at 500 eV (PAW, Γ point, dipole correction) then relaxed it for up to 12 steps, towards 0.12 eV/Å. Atoms tagged 0 stayed where the potentials put them, and those tagged 2 moved as one body. The undoped stacks' and crystalline oxides' values were calculated beforehand in the DFT code, with the same PAW files. A threshold shift is the vacuum step of a blank, which is the same stack with a layer of HfO₂, less this stack's.", "check_against_measurements": "This method missed its check: for six elements, differences between mean shifts were 0.32 V off, where 0.25 was allowed and predicting no change gives 0.44. That supports a large change's direction, and not its size. The other quantities are unchecked. No measured shift was compared for Lu. No measured shift was compared for Nb.", "limits": "There is no silicon channel, gate metal or fixed charge, and the layer was put at the interface by hand. The potentials have no explicit long-range electrostatics. PET-MAD's energies favour large dipoles more than r²SCAN's do, so it probably exaggerates differences between layers. The slab's free faces can set its gap. The melt's height is fixed by an assumed volume for each oxide, which the added thickness mostly repeats.", "note": "This is one small glass. Its step scatters from glass to glass by 0.6 to 1.2 V, depending on the layer, so only the mean of many is a prediction. A state's shares are as the DFT code divides it among the atoms, and another division would give other shares.", "zero_of_the_shifts": "The blank only adds HfO₂ to HfO₂, which should shift nothing, yet its vacuum step lies 0.26 ± 0.05 V from that of the stack with no layer, for an unknown cause. So the zero of these shifts is unsure by about that much, and those from the blank were mostly more negative than the measured ones. This layer's mean shift is negative from the blank and positive from the stack with no layer, so the calculation doesn't show which way it moves a threshold.", "threshold_shift_of_all_cells_V": {"mean": -0.088, "standard_error": 0.078, "cells": 126, "mean_from_the_stack_with_no_layer": 0.186}, "r2SCAN": {"vacuum_step_hafnia_less_silica_eV": -0.424, "slab_gap_eV": 3.434, "highest_filled_state_shares": {"O": 0.93, "Si": 0.0, "Hf": 0.06, "Lu": 0.02, "Nb": 0.0}, "lowest_empty_state_shares": {"O": 0.32, "Si": 0.01, "Hf": 0.04, "Lu": 0.01, "Nb": 0.63}, "threshold_shift_V": -1.503, "largest_force_left_eV_per_angstrom": 0.115, "dopants": {"Lu": {"effective_coordination_number": 5.69, "oxygen_bond_angstrom": 2.228, "share_of_its_oxygens_on_Si": 0.2, "share_of_its_oxygens_on_Hf": 0.72}, "Nb": {"effective_coordination_number": 4.52, "oxygen_bond_angstrom": 1.912, "share_of_its_oxygens_on_Si": 0.3, "share_of_its_oxygens_on_Hf": 0.5}}, "Si_O_Si_bridges": 45, "oxygens_on_one_Si": 6, "O_O_bonds": 0}, "structure_from_the_learned_potentials": {"cell_angstrom": [10.5, 10.5, 29.0], "elements": "O O O O Si O O Si Si Si O O Si O O O O Si Si O O O O O Si Si O Si O O O O O Si Si Si O Si Si Si Si O O O O O O Si O O O O O O O O O O Si Si Si O O Si O O Si O O O Si O O O O O Hf O O Hf O O O O Hf O O O O O O O Hf O Hf O Hf O O Hf O O Hf Hf Hf Hf O Hf Hf O O Hf O O Hf O O O O O O Hf Hf O Hf O O O O O Hf Hf Hf O O Hf O Hf O O Hf O O O Lu O O O O O Nb Lu Lu O Nb O Lu O O O O O Lu O Lu O", "tags": "1011010000011000100100010110010101111111100011011001010111101110100100012111122221221221111122111222111211122112121221212111211212122222122112221111111111111111111111", "positions_angstrom": [[2.579, 6.915, 10.104], [8.428, 9.501, 7.282], [1.295, 2.554, 9.426], [0.361, 0.972, 14.073], [6.46, 1.243, 5.805], [7.225, 6.583, 11.692], [7.334, 5.438, 5.522], [0.918, 10.482, 6.319], [5.293, 10.36, 8.05], [8.407, 6.592, 5.98], [3.147, 2.494, 5.888], [9.306, 5.069, 12.288], [6.606, 7.88, 10.926], [2.041, 4.934, 5.858], [6.105, 4.55, 7.772], [6.341, 0.931, 7.398], [5.218, 10.433, 9.661], [0.314, 2.493, 8.132], [7.405, 8.448, 7.977], [1.898, 9.913, 10.001], [0.814, 1.424, 7.042], [8.409, 8.034, 5.15], [5.873, 8.886, 7.588], [4.558, 5.163, 9.994], [0.693, 5.272, 6.726], [5.36, 10.411, 11.277], [5.656, 1.414, 11.862], [3.574, 0.929, 5.933], [9.287, 2.164, 8.525], [5.464, 2.871, 9.678], [3.861, 0.274, 7.409], [3.914, 9.991, 11.931], [2.281, 0.068, 5.421], [0.583, 9.468, 9.129], [0.869, 9.956, 14.093], [0.37, 5.105, 11.86], [4.186, 8.92, 17.036], [1.115, 6.652, 9.474], [9.135, 1.318, 9.908], [7.661, 5.177, 12.454], [2.359, 10.302, 11.506], [7.872, 6.982, 7.473], [10.147, 10.115, 5.371], [5.003, 0.852, 5.135], [6.459, 9.301, 11.764], [0.215, 7.98, 9.596], [0.218, 3.897, 7.391], [6.444, 2.518, 10.932], [2.186, 1.403, 11.622], [9.927, 5.966, 5.955], [1.153, 6.205, 7.954], [5.053, 7.571, 10.582], [7.592, 0.254, 5.145], [1.502, 9.546, 12.64], [3.555, 4.084, 7.899], [7.624, 1.534, 10.37], [3.716, 6.066, 12.371], [6.964, 3.855, 11.73], [1.065, 2.387, 11.034], [6.264, 4.364, 6.14], [3.951, 6.41, 10.8], [9.795, 10.37, 9.565], [0.359, 5.514, 10.312], [4.898, 4.13, 8.812], [10.026, 1.88, 11.154], [6.743, 2.852, 5.69], [3.355, 4.049, 6.273], [1.183, 3.716, 11.923], [0.94, 9.397, 7.523], [4.732, 4.597, 5.585], [8.635, 9.6, 5.672], [7.45, 8.301, 9.601], [4.425, 9.535, 22.049], [2.257, 3.274, 17.69], [6.188, 9.675, 15.563], [9.422, 5.787, 16.571], [9.78, 2.329, 15.123], [7.194, 0.789, 23.809], [1.896, 9.534, 21.843], [0.654, 2.536, 23.432], [7.194, 7.791, 23.821], [7.88, 2.804, 15.098], [7.193, 4.284, 23.815], [4.75, 4.29, 23.858], [6.463, 2.616, 19.341], [4.75, 7.784, 23.86], [4.429, 2.538, 22.044], [0.507, 7.776, 19.804], [0.242, 5.406, 18.864], [5.855, 4.44, 19.901], [3.07, 0.461, 20.172], [5.737, 10.459, 19.47], [5.899, 2.536, 23.438], [9.672, 9.535, 22.052], [2.596, 2.509, 19.527], [4.436, 2.335, 18.77], [6.525, 6.255, 19.84], [4.752, 0.788, 23.86], [7.145, 6.044, 21.86], [5.897, 9.535, 23.441], [4.596, 1.495, 15.7], [2.495, 6.465, 17.792], [9.43, 1.762, 18.757], [0.648, 6.036, 23.434], [2.164, 8.055, 16.632], [0.993, 9.836, 19.81], [2.144, 9.411, 18.27], [3.311, 7.786, 22.329], [5.893, 6.037, 23.441], [5.67, 7.848, 18.892], [7.752, 5.87, 18.416], [8.558, 7.788, 22.342], [10.116, 2.658, 17.044], [7.143, 9.537, 21.856], [9.498, 6.96, 18.501], [4.428, 6.038, 22.041], [10.006, 4.29, 23.862], [7.906, 8.639, 17.669], [1.947, 7.789, 23.807], [0.787, 1.463, 19.54], [9.674, 6.039, 22.048], [1.925, 6.224, 19.709], [7.6, 9.727, 19.517], [9.714, 10.054, 18.896], [3.314, 4.287, 22.326], [8.296, 0.873, 20.374], [7.559, 1.058, 18.067], [1.9, 2.538, 21.843], [8.232, 7.744, 20.168], [1.947, 4.283, 23.8], [4.109, 9.353, 19.157], [3.316, 0.786, 22.326], [8.562, 4.288, 22.341], [10.007, 0.787, 23.861], [9.676, 2.54, 22.048], [0.652, 9.534, 23.433], [8.397, 3.297, 19.433], [8.564, 0.787, 22.338], [1.947, 0.784, 23.797], [8.834, 0.362, 15.766], [6.109, 7.976, 16.769], [1.898, 6.042, 21.847], [10.005, 7.784, 23.865], [7.149, 2.542, 21.854], [4.19, 3.275, 16.768], [0.031, 4.136, 14.806], [1.039, 6.114, 12.93], [10.226, 8.82, 14.404], [3.541, 7.632, 14.872], [6.313, 3.261, 17.3], [9.059, 9.042, 16.035], [6.777, 1.298, 16.12], [4.192, 10.05, 15.088], [8.013, 7.752, 15.281], [2.794, 6.096, 14.121], [2.004, 9.762, 15.268], [7.446, 4.818, 16.28], [5.808, 6.137, 16.354], [3.282, 7.801, 20.226], [0.01, 8.191, 17.024], [2.853, 4.405, 20.212], [3.291, 4.654, 15.101], [0.838, 4.67, 16.829], [1.306, 6.53, 15.409], [9.774, 6.228, 14.479], [7.619, 5.349, 14.044]]}, "structure_after_r2SCAN": {"cell_angstrom": [10.5, 10.5, 29.0], "elements": "O O O O Si O O Si Si Si O O Si O O O O Si Si O O O O O Si Si O Si O O O O O Si Si Si O Si Si Si Si O O O O O O Si O O O O O O O O O O Si Si Si O O Si O O Si O O O Si O O O O O Hf O O Hf O O O O Hf O O O O O O O Hf O Hf O Hf O O Hf O O Hf Hf Hf Hf O Hf Hf O O Hf O O Hf O O O O O O Hf Hf O Hf O O O O O Hf Hf Hf O O Hf O Hf O O Hf O O O Lu O O O O O Nb Lu Lu O Nb O Lu O O O O O Lu O Lu O", "tags": "1011010000011000100100010110010101111111100011011001010111101110100100012111122221221221111122111222111211122112121221212111211212122222122112221111111111111111111111", "positions_angstrom": [[2.518, 6.87, 10.06], [8.428, 9.501, 7.282], [1.281, 2.542, 9.43], [0.008, 0.968, 13.809], [6.46, 1.243, 5.805], [7.1, 6.518, 11.511], [7.334, 5.438, 5.522], [0.918, 10.482, 6.319], [5.293, 10.36, 8.05], [8.407, 6.592, 5.98], [3.147, 2.494, 5.888], [9.117, 4.981, 12.072], [6.507, 7.869, 10.859], [2.041, 4.934, 5.858], [6.105, 4.55, 7.772], [6.341, 0.931, 7.398], [5.154, 10.397, 9.655], [0.314, 2.493, 8.132], [7.405, 8.448, 7.977], [1.892, 9.914, 9.936], [0.814, 1.424, 7.042], [8.409, 8.034, 5.15], [5.873, 8.886, 7.588], [4.564, 5.147, 9.999], [0.693, 5.272, 6.726], [5.265, 10.351, 11.273], [5.581, 1.358, 11.808], [3.574, 0.929, 5.933], [9.287, 2.164, 8.525], [5.383, 2.79, 9.586], [3.861, 0.274, 7.409], [3.804, 9.962, 11.942], [2.281, 0.068, 5.421], [0.558, 9.448, 9.117], [0.493, 9.947, 13.873], [0.192, 5.056, 11.75], [3.707, 8.943, 16.784], [1.048, 6.626, 9.469], [9.095, 1.289, 9.878], [7.492, 5.106, 12.266], [2.262, 10.292, 11.461], [7.872, 6.982, 7.473], [10.147, 10.115, 5.371], [5.003, 0.852, 5.135], [6.361, 9.248, 11.754], [0.169, 7.967, 9.592], [0.218, 3.897, 7.391], [6.359, 2.418, 10.832], [2.121, 1.391, 11.622], [9.927, 5.966, 5.955], [1.153, 6.205, 7.954], [4.951, 7.589, 10.5], [7.592, 0.254, 5.145], [1.305, 9.534, 12.496], [3.555, 4.084, 7.899], [7.56, 1.45, 10.291], [3.587, 6.052, 12.306], [6.833, 3.777, 11.574], [1.002, 2.379, 11.032], [6.264, 4.364, 6.14], [3.888, 6.395, 10.76], [9.774, 10.351, 9.541], [0.26, 5.444, 10.195], [4.898, 4.13, 8.812], [9.96, 1.877, 11.121], [6.743, 2.852, 5.69], [3.355, 4.049, 6.273], [1.094, 3.724, 11.894], [0.94, 9.397, 7.523], [4.732, 4.597, 5.585], [8.635, 9.6, 5.672], [7.417, 8.334, 9.594], [3.812, 9.495, 21.724], [1.76, 3.174, 17.362], [5.738, 9.633, 15.263], [8.993, 5.789, 16.285], [9.374, 2.331, 14.826], [6.58, 0.748, 23.484], [1.282, 9.493, 21.518], [0.04, 2.495, 23.106], [6.58, 7.751, 23.495], [7.475, 2.793, 14.76], [6.58, 4.244, 23.49], [4.137, 4.249, 23.532], [5.954, 2.516, 19.061], [4.137, 7.743, 23.535], [3.816, 2.497, 21.719], [-0.031, 7.741, 19.474], [-0.253, 5.366, 18.546], [5.346, 4.379, 19.539], [2.519, 0.423, 19.862], [5.214, 10.433, 19.149], [5.285, 2.496, 23.112], [9.059, 9.494, 21.727], [2.069, 2.456, 19.206], [3.933, 2.286, 18.5], [6.009, 6.19, 19.496], [4.138, 0.747, 23.535], [6.531, 6.004, 21.534], [5.284, 9.495, 23.116], [4.162, 1.467, 15.369], [2.038, 6.42, 17.515], [8.903, 1.717, 18.438], [0.035, 5.996, 23.108], [1.706, 8.05, 16.392], [0.441, 9.796, 19.503], [1.626, 9.389, 17.99], [2.697, 7.745, 22.003], [5.28, 5.996, 23.116], [5.152, 7.797, 18.573], [7.281, 5.799, 18.114], [7.944, 7.747, 22.017], [9.608, 2.66, 16.754], [6.53, 9.497, 21.53], [9.002, 6.927, 18.173], [3.814, 5.997, 21.716], [9.392, 4.249, 23.537], [7.406, 8.546, 17.325], [1.334, 7.748, 23.482], [0.249, 1.415, 19.212], [9.06, 5.999, 21.722], [1.396, 6.179, 19.403], [7.066, 9.672, 19.178], [9.166, 10.012, 18.567], [2.7, 4.246, 22.0], [7.709, 0.843, 20.041], [7.059, 0.974, 17.726], [1.287, 2.498, 21.518], [7.683, 7.701, 19.842], [1.334, 4.242, 23.475], [3.587, 9.33, 18.878], [2.702, 0.746, 22.001], [7.948, 4.247, 22.015], [9.393, 0.747, 23.535], [9.063, 2.499, 21.723], [0.039, 9.493, 23.108], [7.869, 3.242, 19.127], [7.95, 0.746, 22.012], [1.333, 0.743, 23.472], [8.404, 0.359, 15.41], [5.585, 7.942, 16.461], [1.284, 6.002, 21.522], [9.391, 7.744, 23.539], [6.536, 2.501, 21.529], [3.736, 3.198, 16.492], [-0.349, 4.124, 14.528], [0.805, 6.173, 12.725], [9.842, 8.819, 14.102], [3.201, 7.624, 14.701], [5.853, 3.183, 16.973], [8.579, 9.039, 15.729], [6.347, 1.285, 15.768], [3.746, 10.034, 14.782], [7.631, 7.77, 14.862], [2.488, 6.084, 13.951], [1.571, 9.756, 15.085], [7.05, 4.752, 16.024], [5.428, 6.102, 16.0], [2.724, 7.775, 19.915], [-0.463, 8.171, 16.703], [2.298, 4.354, 19.888], [2.89, 4.613, 14.918], [0.424, 4.648, 16.543], [0.94, 6.51, 15.164], [9.411, 6.322, 14.256], [7.376, 5.319, 13.83]]}, "run_times": ["melt and quench of 2 cells with the learned potential PET-MAD, 64 runs (166 atoms): 3,004 to 6,030 s each on 4 vCPUs (AMD EPYC).", "r²SCAN relaxation, 127 runs (166 atoms): 113 to 1,209 s each on 16 vCPUs (AMD EPYC, Intel Xeon).", "HSE06 single point, 4 runs (166 atoms): 428 to 587 s each on 16 vCPUs (AMD EPYC)."]}